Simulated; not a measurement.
{"film": "hydrogenated amorphous silicon, with 10% H", "gas": "CH₃OH", "bond": "Si–Si", "reaction": "Si–Si + CH₃OH → Si–OCH₃ + H–Si", "method": "Plane-wave PAW DFT in VASP 6.6.1, at Γ, in fixed periodic cells with one molecule and no spin. The learned potential PET-MAD, with D3(BJ), proposed paths from each bond's roomiest sides, chose the bonds that DFT repeats, and chose the optimiser's steps. r²SCAN+rVV10 converged every minimum and saddle on its own forces at 400 eV, and relaxed down both sides of each saddle. Vibrations, and the energies that an outcome or a doubt quotes, are also at those settings. The other energies are single points at those structures, at 600 eV and with harder PAW datasets for most non-metals, in r²SCAN+rVV10, r²SCAN, rev-vdW-DF2 and PBE0-D3(BJ), of which the last three may prefer other structures. The top and the products were also tried as a triplet and with opposed spins, in r²SCAN+rVV10.", "cells": "The film is modelled by 6 periodic cells, with no surface, which were chosen from 20 for a low energy, a wide gap and few dangling bonds. First learned NEP potentials quenched them from the melt at a median of about 20 K/ps and a chosen density, with springs against gas molecules, and the learned PET-MAD-S 1.6 annealed those. r²SCAN, in an earlier build of our DFT code, then aged each by keeping whichever of over 100 local disturbances lowered it, and r²SCAN+rVV10 relaxed it to zero stress. This record uses 3 of them, with their atoms relaxed again in VASP.", "atoms_in_a_cell": {"H": 12, "Si": 108}, "check_against_measurements": "These reactions missed our check against the literature, which is thin, and covers only H₂O and H₂ at Si–O, Ge–O, Si–Si and Si–N. With zero-point energies, r²SCAN+rVV10's lowest energies of reaction were 0.5 to 1.6 eV under four measured enthalpies, in silica, a sodium silicate and amorphous silicon, with one sign right. That mean error of 1.1 eV, or 530% of their size, misses both our first mark of 35% and the looser 0.3 eV that replaced it. Looking afterwards, we found each measured value between our lowest and typical ones, so these quickly made cells' most strained bonds are probably weaker than those that such measurements see. Only two of three measured orders were right, as H₂ came out harder to free from silicon than from its nitride. Two barriers met their mark of 25% on average, which says little: H₂'s release from silicon was 36% too high, and SiO₂'s typical barrier for H₂O matched a value that a model only extrapolates from the growth of cracks.", "known_errors": "In 14 such reactions of small molecules, all four functionals put the top too low against CCSD(T), by 0.16 to 0.23 eV on average (12 to 18%). So their agreement doesn't bound the error, and a rate may be 10³ to 10⁴ times too high at 25 °C, though tunnelling would raise the true one. Their energies of reaction were 0.03 to 0.05 eV off (4 to 8%). At 26 bonds in films, none of them a sulphide or selenide, our second DFT code agreed in r²SCAN+rVV10 to about 0.01 eV (1 to 2%). So did a 2×2×2 mesh, but for In₂O₃ and silicon's Si–Si, where it was 0.05 to 0.08 eV higher (3 to 13%). The search can miss the molecule's lowest pose near a bond, which leaves a barrier too low. The rest is by the learned potential. In a cell twice as wide, tops moved by 0.05 eV on average (3%) and products by 0.08 eV (13%), mostly down. The choice of random bonds leaves a typical value unsure by about 0.2 eV (11% of a top, and 27% of an energy of reaction), and a lowest value depends on these cells' few most strained bonds. In eight cases of silicon's compounds with no metal, a search with twice the effort moved no lowest or median top or energy of reaction by over 0.07 eV (7% of their mean size).", "definitions": "The molecule H–Y splits across one of the film's bonds M–X, to give M–Y and X–H. Here M is Si, X is Si, and Y is the molecule's O. Energies over the free gas include the strain of making room in a cell of fixed volume, which a surface would spare, and which can outweigh the bonds' own energies in a dense film or for a large molecule. The molecule reacts alone, inside the film. A second molecule, a surface, a charge or a radical can lower the barrier greatly. Other reactions, as where H goes to an atom that isn't bonded to M, weren't searched, and may be easier or end lower. These products too may lie lower once they have moved further apart. The top is the path's highest saddle, and the barrier counts from the lowest minimum found before it, which is usually the intact molecule near the bond or bound to M. Its way through the film to that minimum isn't included, and may be the slower step. The potential also proposed other forms of the molecule and of the products near the path's two ends, and the ways between those and the path weren't followed. The energy of reaction is that of the products' lowest form found. Where the film relaxed lower once the gas was taken away, energies count from that. Rates are for one bond, by harmonic transition-state theory, with no tunnelling or back reaction. Only the molecule, M, X and X's own H vibrate, none more softly than 60 cm⁻¹. A prefactor goes with the barrier as given, and so holds the zero-point term. The rate at 1 bar is the rate once there times the chance that a molecule is there, in equilibrium with an ideal gas, and free energies have each gas at 1 bar. The film needn't last at these temperatures.", "search": "The cells have 1260 such bonds, counting each from both ends. The potential searched 24 at random, and 24 more whose tops or products were their cell's lowest in a quicker look at the rest. At the random ones it found a saddle at 8, products that didn't last at 6, other bonds reacting too or instead at 5, no path at 3 and the molecule falling apart once it was put there at 2. Those counts aren't DFT's. At each bond with a barrier the potential then tried eight more poses of the intact molecule, and any in which the film had moved far or settled was passed over. DFT relaxed the lowest if it looked likely to add at least 0.08 eV and a tenth to the barrier, beyond any lasting change of the film at the path's start. ", "summary_eV": {"the lowest top over the free gas": {"r²SCAN+rVV10": 0.52, "r²SCAN": 0.93, "rev-vdW-DF2": 0.43, "PBE0-D3(BJ)": 0.45}, "the barrier at the bond with the lowest top": {"r²SCAN+rVV10": 0.96, "r²SCAN": 0.98, "rev-vdW-DF2": 0.85, "PBE0-D3(BJ)": 1.06}, "the lowest energy of reaction": {"r²SCAN+rVV10": -1.33, "r²SCAN": -0.94, "rev-vdW-DF2": -1.17, "PBE0-D3(BJ)": -1.49}, "a typical top over the free gas": {"r²SCAN+rVV10": 2.81, "r²SCAN": 3.22, "rev-vdW-DF2": 2.63, "PBE0-D3(BJ)": 2.73, "note": "It's over 3 bonds. The potential found a path of this reaction's own at only 10 of 24 random bonds. M and X stay bonded at 1 of them. A doubt at one of them: The path's stretches weren't all joined by saddles' own descents, so it may have a further hump."}, "a typical barrier": {"r²SCAN+rVV10": 2.8, "r²SCAN": 2.81, "rev-vdW-DF2": 2.62, "PBE0-D3(BJ)": 2.9, "note": "It's over 3 bonds. The potential found a path of this reaction's own at only 10 of 24 random bonds. M and X stay bonded at 1 of them. A doubt at one of them: The path's stretches weren't all joined by saddles' own descents, so it may have a further hump."}, "a typical energy of reaction": {"r²SCAN+rVV10": 1.59, "r²SCAN": 1.98, "rev-vdW-DF2": 1.54, "PBE0-D3(BJ)": 1.43, "note": "It's over 3 bonds. The potential found a path of this reaction's own at only 10 of 24 random bonds. M and X stay bonded at 1 of them. "}}, "methods_agree_on": {"the sign of the lowest energy of reaction": true, "the sign of a typical energy of reaction": true, "the order of the bonds' tops": true, "the order of their energies of reaction": true}, "bonds": [{"cell": 1, "atoms_M_and_X": [23, 61], "chosen_for": "a low top", "outcome": "The path has 3 saddles. The barrier counts from another minimum of the molecule's, which lies 0.13 eV under the path's start. The molecule rests on another atom than M, and the barrier includes its move from there, where it may split more easily.", "over_the_free_gas_and_the_bare_film_eV": {"before the top": {"r²SCAN+rVV10": -0.44, "r²SCAN": -0.05, "rev-vdW-DF2": -0.42, "PBE0-D3(BJ)": -0.61}, "top": {"r²SCAN+rVV10": 0.52, "r²SCAN": 0.93, "rev-vdW-DF2": 0.43, "PBE0-D3(BJ)": 0.45}, "products": {"r²SCAN+rVV10": -0.27, "r²SCAN": 0.1, "rev-vdW-DF2": -0.12, "PBE0-D3(BJ)": -0.44}}, "barrier_eV": {"r²SCAN+rVV10": 0.96, "r²SCAN": 0.98, "rev-vdW-DF2": 0.85, "PBE0-D3(BJ)": 1.06}, "r²SCAN+rVV10": {"zero-point_energies_to_add_eV": {"before the top": 0.08, "top": -0.13, "products": -0.01}, "top's_imaginary_wavenumber_with_the_rest_of_the_film_held_per_cm": 1197, "each_step's_start,_saddle_and_end_over_the_path's_start,_at_the_search's_settings,_eV": [[0.0, 0.81, 0.07], [0.07, 0.68, 0.05], [0.05, 0.52, 0.02]], "bare_film": {"M's_neighbours_Å": "Si 2.35, Si 2.38, Si 2.43, Si 2.47", "X's_neighbours_Å": "Si 2.34, Si 2.35, Si 2.47, Si 2.47", "angles_at_X_from_M_degrees": [102, 104, 135], "distances_Å": {"M–X": 2.47}, "Bader_charges": {"M": 0.05, "X": 0.11}, "gap_at_Γ_eV": {"r²SCAN+rVV10": 1.17, "PBE0-D3(BJ)": 2.23}}, "before the top": {"distances_Å": {"M–X": 2.47, "M–Y": 3.81, "Y–H": 0.98, "X–H": 3.04}, "Bader_charges": {"M": -0.02, "X": 0.08, "Y": -1.29, "H": 0.65}, "Y's_neighbours_Å": "H 0.98, C 1.47, Si 1.96", "other_bonds_changed": {"made": {"Si–O(Y)": 1}}, "gap_at_Γ_eV": {"r²SCAN+rVV10": 1.08, "PBE0-D3(BJ)": 2.12}}, "top": {"distances_Å": {"M–X": 2.49, "M–Y": 3.04, "Y–H": 1.45, "X–H": 2.9}, "Bader_charges": {"M": -0.05, "X": 0.06, "Y": -1.32, "H": -0.01}, "other_bonds_changed": {"made": {"Si–O(Y)": 1}}, "gap_at_Γ_eV": {"r²SCAN+rVV10": 0.98, "PBE0-D3(BJ)": 2.0}}, "products": {"distances_Å": {"M–X": 3.31, "M–Y": 1.69, "Y–H": 2.36, "X–H": 1.5}, "Bader_charges": {"M": 0.72, "X": 0.87, "Y": -1.43, "H": -0.65}, "Y's_neighbours_Å": "C 1.42, Si 1.69", "gap_at_Γ_eV": {"r²SCAN+rVV10": 1.18, "PBE0-D3(BJ)": 2.25}}, "atoms_about_M_at_the_top_Å": "Si(M) 0.00 0.00 0.00; H(H) -0.02 -1.03 -1.57; Si -1.57 0.32 1.71; Si 1.11 2.09 -0.25; Si(X) 1.58 -1.78 0.73; Si -1.61 0.15 -2.04; O(Y) 0.84 -2.12 -2.02; Si 2.47 -2.01 -1.41; Si 0.05 -3.52 1.09; C 0.74 -2.71 -3.32; H -1.51 -3.80 -1.55; H -0.10 -2.26 -3.84; Si 3.26 -2.10 2.41; H 1.66 -2.53 -3.89; H 0.58 -3.79 -3.21", "rates": {"25 °C": {"log10_prefactor_per_s": 16.4, "log10_rate_once_there_per_s": 0.1, "log10_rate_at_1_bar_per_s": -3.1, "its_range_over_the_methods": [-9.9, -1.5], "free_energy_of_reaction_eV": 0.28}, "400 °C": {"log10_prefactor_per_s": 14.6, "log10_rate_once_there_per_s": 7.4, "log10_rate_at_1_bar_per_s": 0.8, "its_range_over_the_methods": [-2.3, 1.5], "free_energy_of_reaction_eV": 1.01}, "900 °C": {"log10_prefactor_per_s": 14.1, "log10_rate_once_there_per_s": 10.0, "log10_rate_at_1_bar_per_s": 2.4, "its_range_over_the_methods": [0.7, 2.8], "free_energy_of_reaction_eV": 1.91}}}}, {"cell": 1, "atoms_M_and_X": [65, 43], "chosen_for": "being typical", "outcome": "The path has 3 saddles. The barrier counts from another minimum of the molecule's, which lies 0.62 eV under the path's start. That minimum was found close by in another search, which may not be among these runs. The molecule rests on another atom than M, and the barrier includes its move from there, where it may split more easily. The products' lowest form is 0.86 eV under the path's own end.", "over_the_free_gas_and_the_bare_film_eV": {"before the top": {"r²SCAN+rVV10": -0.44, "r²SCAN": -0.05, "rev-vdW-DF2": -0.42, "PBE0-D3(BJ)": -0.61}, "top": {"r²SCAN+rVV10": 2.95, "r²SCAN": 3.33, "rev-vdW-DF2": 2.83, "PBE0-D3(BJ)": 2.9}, "products": {"r²SCAN+rVV10": 1.16, "r²SCAN": 1.53, "rev-vdW-DF2": 1.19, "PBE0-D3(BJ)": 0.9}}, "barrier_eV": {"r²SCAN+rVV10": 3.39, "r²SCAN": 3.38, "rev-vdW-DF2": 3.26, "PBE0-D3(BJ)": 3.5}, "r²SCAN+rVV10": {"zero-point_energies_to_add_eV": {"before the top": 0.08, "top": -0.09, "products": 0.01}, "top's_imaginary_wavenumber_with_the_rest_of_the_film_held_per_cm": 1065, "each_step's_start,_saddle_and_end_over_the_path's_start,_at_the_search's_settings,_eV": [[0.0, 2.76, 1.96], [1.96, 2.03, 1.2], [1.2, 2.03, 1.84]], "bare_film": {"M's_neighbours_Å": "Si 2.35, Si 2.36, Si 2.41, Si 2.42", "X's_neighbours_Å": "Si 2.36, Si 2.36, Si 2.37, Si 2.39", "angles_at_X_from_M_degrees": [88, 102, 111], "distances_Å": {"M–X": 2.36}, "Bader_charges": {"M": 0.0, "X": 0.04}, "gap_at_Γ_eV": {"r²SCAN+rVV10": 1.17, "PBE0-D3(BJ)": 2.23}}, "before the top": {"distances_Å": {"M–X": 2.37, "M–Y": 6.37, "Y–H": 0.98, "X–H": 6.13}, "Bader_charges": {"M": 0.0, "X": -0.01, "Y": -1.29, "H": 0.65}, "Y's_neighbours_Å": "H 0.98, C 1.47, Si 1.96", "other_bonds_changed": {"made": {"Si–O(Y)": 1}}, "gap_at_Γ_eV": {"r²SCAN+rVV10": 1.08, "PBE0-D3(BJ)": 2.12}}, "top": {"distances_Å": {"M–X": 2.37, "M–Y": 2.01, "Y–H": 1.49, "X–H": 1.71}, "Bader_charges": {"M": 0.59, "X": 0.13, "Y": -1.22, "H": -0.41}, "gap_at_Γ_eV": {"r²SCAN+rVV10": 1.04, "PBE0-D3(BJ)": 2.1}}, "products": {"distances_Å": {"M–X": 3.6, "M–Y": 1.71, "Y–H": 4.12, "X–H": 1.5}, "Bader_charges": {"M": 0.68, "X": 0.73, "Y": -1.39, "H": -0.64}, "Y's_neighbours_Å": "C 1.42, Si 1.71", "gap_at_Γ_eV": {"r²SCAN+rVV10": 1.09, "PBE0-D3(BJ)": 2.17}}, "atoms_about_M_at_the_top_Å": "Si(M) 0.00 0.00 0.00; O(Y) -1.61 0.16 -1.19; Si 1.13 -0.50 -1.99; Si(X) -1.92 0.11 1.40; Si 0.32 2.37 0.18; H(H) -2.34 0.84 -0.09; Si 0.99 -1.78 1.66; C -1.81 0.94 -2.36; Si -1.98 2.52 0.33; H -1.27 1.89 -2.33; H -1.47 0.37 -3.23; Si -3.15 -1.87 0.86; H -2.68 2.62 -0.98; H -2.88 1.16 -2.47; Si -1.56 0.55 3.63; H -4.00 1.71 1.48", "rates": {"25 °C": {"log10_prefactor_per_s": 15.6, "log10_rate_once_there_per_s": -41.8, "log10_rate_at_1_bar_per_s": -44.9, "its_range_over_the_methods": [-51.3, -43.0], "free_energy_of_reaction_eV": 1.74}, "400 °C": {"log10_prefactor_per_s": 14.1, "log10_rate_once_there_per_s": -11.3, "log10_rate_at_1_bar_per_s": -17.9, "its_range_over_the_methods": [-20.7, -17.0], "free_energy_of_reaction_eV": 2.49}, "900 °C": {"log10_prefactor_per_s": 13.7, "log10_rate_once_there_per_s": -0.9, "log10_rate_at_1_bar_per_s": -8.4, "its_range_over_the_methods": [-10.1, -7.9], "free_energy_of_reaction_eV": 3.44}}}}, {"cell": 1, "atoms_M_and_X": [93, 88], "chosen_for": "being typical", "outcome": "The path has 2 saddles. The barrier counts from another minimum of the molecule's, which lies 1.41 eV under the path's start. That minimum was found close by in another search, which may not be among these runs. The molecule rests on another atom than M, and the barrier includes its move from there, where it may split more easily.", "over_the_free_gas_and_the_bare_film_eV": {"before the top": {"r²SCAN+rVV10": -0.44, "r²SCAN": -0.05, "rev-vdW-DF2": -0.42, "PBE0-D3(BJ)": -0.61}, "top": {"r²SCAN+rVV10": 2.84, "r²SCAN": 3.26, "rev-vdW-DF2": 2.62, "PBE0-D3(BJ)": 2.72}, "products": {"r²SCAN+rVV10": 1.86, "r²SCAN": 2.25, "rev-vdW-DF2": 1.78, "PBE0-D3(BJ)": 1.73}}, "barrier_eV": {"r²SCAN+rVV10": 3.29, "r²SCAN": 3.31, "rev-vdW-DF2": 3.04, "PBE0-D3(BJ)": 3.33}, "r²SCAN+rVV10": {"zero-point_energies_to_add_eV": {"before the top": 0.08, "top": -0.14, "products": -0.05}, "top's_imaginary_wavenumber_with_the_rest_of_the_film_held_per_cm": 1128, "each_step's_start,_saddle_and_end_over_the_path's_start,_at_the_search's_settings,_eV": [[0.0, 1.86, 0.76], [0.76, 1.21, 0.89]], "bare_film": {"M's_neighbours_Å": "Si 2.34, Si 2.38, Si 2.38, Si 2.42", "X's_neighbours_Å": "Si 2.31, Si 2.34, Si 2.36, Si 2.38", "angles_at_X_from_M_degrees": [96, 110, 131], "distances_Å": {"M–X": 2.38}, "Bader_charges": {"M": 0.02, "X": 0.14}, "gap_at_Γ_eV": {"r²SCAN+rVV10": 1.17, "PBE0-D3(BJ)": 2.23}}, "before the top": {"distances_Å": {"M–X": 2.38, "M–Y": 7.11, "Y–H": 0.98, "X–H": 7.79}, "Bader_charges": {"M": -0.03, "X": 0.16, "Y": -1.29, "H": 0.65}, "Y's_neighbours_Å": "H 0.98, C 1.47, Si 1.96", "other_bonds_changed": {"made": {"Si–O(Y)": 1}}, "gap_at_Γ_eV": {"r²SCAN+rVV10": 1.08, "PBE0-D3(BJ)": 2.12}}, "top": {"distances_Å": {"M–X": 2.62, "M–Y": 3.07, "Y–H": 1.52, "X–H": 1.83}, "Bader_charges": {"M": -0.07, "X": 0.09, "Y": -1.29, "H": -0.12}, "other_bonds_changed": {"made": {"Si–O(Y)": 1}}, "gap_at_Γ_eV": {"r²SCAN+rVV10": 1.06, "PBE0-D3(BJ)": 2.08}}, "products": {"distances_Å": {"M–X": 3.25, "M–Y": 1.72, "Y–H": 2.26, "X–H": 1.55}, "Bader_charges": {"M": 0.73, "X": 0.32, "Y": -1.38, "H": -0.65}, "Y's_neighbours_Å": "C 1.40, Si 1.72", "gap_at_Γ_eV": {"r²SCAN+rVV10": 1.19, "PBE0-D3(BJ)": 2.25}}, "atoms_about_M_at_the_top_Å": "Si(M) 0.00 0.00 0.00; H(H) 0.24 1.77 0.79; Si 0.76 0.60 -2.13; Si 1.82 -0.81 1.26; Si -1.39 -1.92 -0.60; Si(X) -1.53 1.71 1.27; O(Y) 1.57 2.51 0.83; H -0.10 3.20 -0.37; Si -2.62 -0.04 2.36; Si 3.21 2.35 0.03; C 1.28 3.70 1.54; H 0.28 4.04 1.28; H -1.38 0.79 4.00; Si -3.35 2.98 0.45; H 1.35 3.52 2.62; Si -1.34 3.26 3.03; H 1.95 4.52 1.26; H -2.77 3.29 3.44", "rates": {"25 °C": {"log10_prefactor_per_s": 16.2, "log10_rate_once_there_per_s": -39.3, "log10_rate_at_1_bar_per_s": -42.4, "its_range_over_the_methods": [-49.5, -38.6], "free_energy_of_reaction_eV": 2.37}, "400 °C": {"log10_prefactor_per_s": 14.4, "log10_rate_once_there_per_s": -10.2, "log10_rate_at_1_bar_per_s": -16.8, "its_range_over_the_methods": [-19.9, -15.1], "free_energy_of_reaction_eV": 3.08}, "900 °C": {"log10_prefactor_per_s": 13.9, "log10_rate_once_there_per_s": -0.2, "log10_rate_at_1_bar_per_s": -7.8, "its_range_over_the_methods": [-9.5, -6.8], "free_energy_of_reaction_eV": 3.96}}}}, {"cell": 1, "atoms_M_and_X": [99, 70], "chosen_for": "low products", "outcome": "The path has one saddle. The barrier counts from another minimum of the molecule's, which lies 0.24 eV under the path's start. The products' lowest form is 1.50 eV under the path's own end.", "over_the_free_gas_and_the_bare_film_eV": {"before the top": {"r²SCAN+rVV10": 1.28, "r²SCAN": 1.68, "rev-vdW-DF2": 1.3, "PBE0-D3(BJ)": 1.0}, "top": {"r²SCAN+rVV10": 1.61, "r²SCAN": 1.99, "rev-vdW-DF2": 1.64, "PBE0-D3(BJ)": 1.42}, "products": {"r²SCAN+rVV10": -1.33, "r²SCAN": -0.94, "rev-vdW-DF2": -1.17, "PBE0-D3(BJ)": -1.49}}, "barrier_eV": {"r²SCAN+rVV10": 0.32, "r²SCAN": 0.31, "rev-vdW-DF2": 0.34, "PBE0-D3(BJ)": 0.41}, "r²SCAN+rVV10": {"zero-point_energies_to_add_eV": {"before the top": 0.07, "top": -0.08, "products": 0.0}, "top's_imaginary_wavenumber_with_the_rest_of_the_film_held_per_cm": 867, "bare_film": {"M's_neighbours_Å": "Si 2.33, Si 2.38, Si 2.43, Si 2.45", "X's_neighbours_Å": "Si 2.29, Si 2.35, Si 2.40, Si 2.43", "angles_at_X_from_M_degrees": [62, 91, 119], "distances_Å": {"M–X": 2.43}, "Bader_charges": {"M": -0.12, "X": -0.11}, "gap_at_Γ_eV": {"r²SCAN+rVV10": 1.17, "PBE0-D3(BJ)": 2.23}}, "before the top": {"distances_Å": {"M–X": 2.35, "M–Y": 2.4, "Y–H": 0.98, "X–H": 3.71}, "Bader_charges": {"M": 0.1, "X": -0.01, "Y": -1.22, "H": 0.56}, "Y's_neighbours_Å": "H 0.98, C 1.41", "gap_at_Γ_eV": {"r²SCAN+rVV10": 0.9, "PBE0-D3(BJ)": 1.95}}, "top": {"distances_Å": {"M–X": 2.47, "M–Y": 2.72, "Y–H": 1.24, "X–H": 1.96}, "Bader_charges": {"M": -0.2, "X": 0.03, "Y": -1.32, "H": 0.02}, "other_bonds_changed": {"made": {"Si–O(Y)": 1}}, "gap_at_Γ_eV": {"r²SCAN+rVV10": 0.86, "PBE0-D3(BJ)": 1.9}}, "products": {"distances_Å": {"M–X": 3.32, "M–Y": 1.68, "Y–H": 4.81, "X–H": 1.5}, "Bader_charges": {"M": 0.54, "X": 0.7, "Y": -1.4, "H": -0.62}, "Y's_neighbours_Å": "C 1.41, Si 1.68", "gap_at_Γ_eV": {"r²SCAN+rVV10": 1.19, "PBE0-D3(BJ)": 2.26}}, "atoms_about_M_at_the_top_Å": "Si(M) 0.00 0.00 0.00; H(H) -0.74 1.63 0.30; Si -1.61 -1.56 -0.38; Si 1.92 -0.63 1.12; Si 0.82 0.66 -2.11; Si(X) -2.37 0.66 -0.22; O(Y) -0.10 2.69 0.38; H 0.42 1.75 2.13; C 0.78 2.56 1.48; H 1.77 2.33 1.10; Si -2.20 2.56 -1.71; H 0.81 3.50 2.04; Si -3.74 0.93 1.70; Si -0.89 4.21 -0.12; Si 1.20 5.32 0.09", "rates": {"25 °C": {"log10_prefactor_per_s": 15.0, "log10_rate_once_there_per_s": 9.6, "log10_rate_at_1_bar_per_s": -22.8, "its_range_over_the_methods": [-29.3, -19.6], "free_energy_of_reaction_eV": -0.75}, "400 °C": {"log10_prefactor_per_s": 13.7, "log10_rate_once_there_per_s": 11.3, "log10_rate_at_1_bar_per_s": -8.5, "its_range_over_the_methods": [-11.4, -7.0], "free_energy_of_reaction_eV": 0.0}, "900 °C": {"log10_prefactor_per_s": 13.3, "log10_rate_once_there_per_s": 11.9, "log10_rate_at_1_bar_per_s": -3.3, "its_range_over_the_methods": [-5.0, -2.5], "free_energy_of_reaction_eV": 0.96}}}, "doubts": ["Some of these results are doubtful; see the notes after them."], "notes_on_the_results": {"doubts": ["The path's stretches weren't all joined by saddles' own descents, so it may have a further hump."]}}, {"cell": 2, "atoms_M_and_X": [64, 80], "chosen_for": "being typical", "outcome": "The path has 2 saddles. M and X stay bonded in the products.", "over_the_free_gas_and_the_bare_film_eV": {"before the top": {"r²SCAN+rVV10": 0.9, "r²SCAN": 1.33, "rev-vdW-DF2": 0.87, "PBE0-D3(BJ)": 0.7}, "top": {"r²SCAN+rVV10": 2.63, "r²SCAN": 3.06, "rev-vdW-DF2": 2.44, "PBE0-D3(BJ)": 2.56}, "products": {"r²SCAN+rVV10": 1.75, "r²SCAN": 2.17, "rev-vdW-DF2": 1.63, "PBE0-D3(BJ)": 1.65}}, "barrier_eV": {"r²SCAN+rVV10": 1.73, "r²SCAN": 1.74, "rev-vdW-DF2": 1.57, "PBE0-D3(BJ)": 1.86}, "r²SCAN+rVV10": {"zero-point_energies_to_add_eV": {"before the top": 0.07, "top": -0.11, "products": -0.02}, "top's_imaginary_wavenumber_with_the_rest_of_the_film_held_per_cm": 1050, "each_step's_start,_saddle_and_end_over_the_path's_start,_at_the_search's_settings,_eV": [[0.0, 1.69, 1.18], [1.18, 1.22, 0.81]], "bare_film": {"M's_neighbours_Å": "H 1.49, H 1.49, Si 2.29, Si 2.30", "X's_neighbours_Å": "Si 2.29, Si 2.32, Si 2.35, Si 2.39", "angles_at_X_from_M_degrees": [101, 103, 132], "distances_Å": {"M–X": 2.29}, "Bader_charges": {"M": 1.22, "X": -0.15}, "gap_at_Γ_eV": {"r²SCAN+rVV10": 1.36, "PBE0-D3(BJ)": 2.44}}, "before the top": {"distances_Å": {"M–X": 2.31, "M–Y": 2.61, "Y–H": 0.97, "X–H": 3.32}, "Bader_charges": {"M": 1.25, "X": -0.06, "Y": -1.22, "H": 0.61}, "Y's_neighbours_Å": "H 0.97, C 1.41", "gap_at_Γ_eV": {"r²SCAN+rVV10": 1.31, "PBE0-D3(BJ)": 2.39}}, "top": {"distances_Å": {"M–X": 2.51, "M–Y": 2.77, "Y–H": 1.45, "X–H": 1.75}, "Bader_charges": {"M": 1.45, "X": 0.02, "Y": -1.3, "H": -0.42}, "other_bonds_changed": {"made": {"Si(M)–H(H)": 1, "Si–O(Y)": 1}}, "gap_at_Γ_eV": {"r²SCAN+rVV10": 0.93, "PBE0-D3(BJ)": 2.01}}, "products": {"distances_Å": {"M–X": 2.64, "M–Y": 1.72, "Y–H": 2.26, "X–H": 1.55}, "Bader_charges": {"M": 2.13, "X": 0.25, "Y": -1.39, "H": -0.76}, "Y's_neighbours_Å": "C 1.39, Si 1.72", "other_bonds_changed": {"made": {"Si(M)–H(H)": 1}}, "gap_at_Γ_eV": {"r²SCAN+rVV10": 1.29, "PBE0-D3(BJ)": 2.37}}, "atoms_about_M_at_the_top_Å": "Si(M) 0.00 0.00 0.00; H 1.16 0.90 0.20; H 0.37 -1.43 -0.13; H(H) -0.79 0.93 1.23; Si -1.73 0.73 -1.38; Si(X) -0.42 -0.26 2.46; O(Y) -0.60 2.36 1.33; H -0.45 2.75 -0.66; C -0.66 3.28 0.25; Si -0.60 -2.60 2.48; Si 1.75 0.27 3.28; H 0.10 4.07 0.36; H -1.65 3.74 0.16; Si -1.39 3.07 2.82; Si -1.70 0.97 3.99; Si -3.49 2.97 1.57; H 1.40 4.32 1.82; Si 0.38 4.54 2.88", "rates": {"25 °C": {"log10_prefactor_per_s": 15.9, "log10_rate_once_there_per_s": -13.4, "log10_rate_at_1_bar_per_s": -39.2, "its_range_over_the_methods": [-46.5, -35.9], "free_energy_of_reaction_eV": 2.29}, "400 °C": {"log10_prefactor_per_s": 14.3, "log10_rate_once_there_per_s": 1.4, "log10_rate_at_1_bar_per_s": -15.3, "its_range_over_the_methods": [-18.5, -13.9], "free_energy_of_reaction_eV": 3.01}, "900 °C": {"log10_prefactor_per_s": 13.9, "log10_rate_once_there_per_s": 6.4, "log10_rate_at_1_bar_per_s": -6.9, "its_range_over_the_methods": [-8.8, -6.1], "free_energy_of_reaction_eV": 3.92}}}, "doubts": ["Some of these results are doubtful; see the notes after them."], "notes_on_the_results": {"doubts": ["The path's stretches weren't all joined by saddles' own descents, so it may have a further hump."]}}, {"cell": 2, "atoms_M_and_X": [106, 70], "chosen_for": "being typical", "no_result": "r²SCAN+rVV10 gave no result here. The search hadn't ended after 240 DFT calculations."}, {"cell": 3, "atoms_M_and_X": [89, 78], "chosen_for": "a low top", "outcome": "The path has one saddle. The barrier counts from another minimum of the molecule's, which lies 0.07 eV under the path's start. The products' lowest form is 0.16 eV under the path's own end. By its atoms' positions, the film at the products is in another of this cell's known forms, which with no gas lies 1.05 eV under this bond's reference, so that energy counts from that form. The steps' energies, and any difference from the path's start or end, don't allow for that.", "over_the_free_gas_and_the_bare_film_eV": {"before the top": {"r²SCAN+rVV10": -0.56, "r²SCAN": -0.16, "rev-vdW-DF2": -0.53, "PBE0-D3(BJ)": -0.56}, "top": {"r²SCAN+rVV10": 0.64, "r²SCAN": 1.02, "rev-vdW-DF2": 0.71, "PBE0-D3(BJ)": 0.46}, "products": {"r²SCAN+rVV10": -0.99, "r²SCAN": -0.64, "rev-vdW-DF2": -0.77, "PBE0-D3(BJ)": -1.01}}, "barrier_eV": {"r²SCAN+rVV10": 1.2, "r²SCAN": 1.18, "rev-vdW-DF2": 1.24, "PBE0-D3(BJ)": 1.02}, "r²SCAN+rVV10": {"zero-point_energies_to_add_eV": {"before the top": 0.03, "top": -0.07, "products": -0.03}, "top's_imaginary_wavenumber_with_the_rest_of_the_film_held_per_cm": 496, "bare_film": {"M's_neighbours_Å": "H 1.51, Si 2.37, Si 2.43, Si 2.45", "X's_neighbours_Å": "Si 2.34, Si 2.35, Si 2.45, Si 2.46", "angles_at_X_from_M_degrees": [109, 119, 122], "distances_Å": {"M–X": 2.45}, "Bader_charges": {"M": 0.44, "X": 0.04}, "gap_at_Γ_eV": {"r²SCAN+rVV10": 1.25, "PBE0-D3(BJ)": 2.33}}, "before the top": {"distances_Å": {"M–X": 2.45, "M–Y": 3.2, "Y–H": 0.97, "X–H": 4.73}, "Bader_charges": {"M": 0.48, "X": 0.02, "Y": -1.19, "H": 0.6}, "Y's_neighbours_Å": "H 0.97, C 1.42", "gap_at_Γ_eV": {"r²SCAN+rVV10": 1.26, "PBE0-D3(BJ)": 2.33}}, "top": {"distances_Å": {"M–X": 3.22, "M–Y": 1.76, "Y–H": 1.1, "X–H": 2.15}, "Bader_charges": {"M": 0.78, "X": 0.15, "Y": -1.33, "H": 0.46}, "gap_at_Γ_eV": {"r²SCAN+rVV10": 1.13, "PBE0-D3(BJ)": 2.17}}, "products": {"distances_Å": {"M–X": 3.94, "M–Y": 1.66, "Y–H": 4.19, "X–H": 1.5}, "Bader_charges": {"M": 1.47, "X": 0.63, "Y": -1.4, "H": -0.64}, "Y's_neighbours_Å": "C 1.42, Si 1.66", "gap_at_Γ_eV": {"r²SCAN+rVV10": 1.26, "PBE0-D3(BJ)": 2.35}}, "atoms_about_M_at_the_top_Å": "Si(M) 0.00 0.00 0.00; H -0.45 1.34 -0.41; O(Y) 0.09 -0.02 1.76; H(H) -0.72 0.68 2.02; Si -1.18 -1.68 -0.94; Si 2.21 -0.17 -0.60; H 0.83 -1.94 1.52; C 0.24 -1.40 2.26; H -0.75 -1.85 2.37; Si(X) -1.65 2.46 1.26; H 0.77 -1.35 3.20; Si -0.60 4.24 0.13; Si -3.53 3.30 -0.01; Si -1.93 2.96 3.49; Si -2.40 0.87 4.38", "rates": {"25 °C": {"log10_prefactor_per_s": 13.2, "log10_rate_once_there_per_s": -7.1, "log10_rate_at_1_bar_per_s": -7.1, "its_range_over_the_methods": [-12.7, -4.0], "free_energy_of_reaction_eV": -0.47}, "400 °C": {"log10_prefactor_per_s": 12.2, "log10_rate_once_there_per_s": 3.2, "log10_rate_at_1_bar_per_s": -0.8, "its_range_over_the_methods": [-3.6, 0.6], "free_energy_of_reaction_eV": 0.22}, "900 °C": {"log10_prefactor_per_s": 11.9, "log10_rate_once_there_per_s": 6.7, "log10_rate_at_1_bar_per_s": 1.3, "its_range_over_the_methods": [-0.3, 2.1], "free_energy_of_reaction_eV": 1.08}}}}], "run_times": ["r²SCAN+rVV10 relaxation of the film alone, in VASP, 3 runs (120 atoms): 260 to 339 s each on 16 vCPUs (AMD EPYC, Intel Xeon).", "a search for the reaction's paths with the learned potential PET-MAD and D3(BJ), 3 runs (126 atoms): 9,762 to 11,249 s each on 8 vCPUs (AMD EPYC).", "r²SCAN+rVV10 search for the saddle and its two sides, in VASP, with the learned potential PET-MAD choosing the steps, 7 runs (126 atoms): 2,872 to 24,551 s each on 16 vCPUs (AMD EPYC, Intel Xeon).", "r²SCAN+rVV10 relaxation of the products, in VASP, with the learned potential PET-MAD choosing the steps, 7 runs (126 atoms): 302 to 1,673 s each on 16 vCPUs (AMD EPYC, Intel Xeon).", "r²SCAN+rVV10 relaxation of the film once the gas is taken out, in VASP, with the learned potential PET-MAD choosing the steps, 8 runs (120 atoms): 169 to 989 s each on 16 vCPUs (AMD EPYC, Intel Xeon).", "a search for the molecule's other poses with the learned potential PET-MAD and D3(BJ), 6 runs (126 atoms): 83 to 152 s each on 4 vCPUs (AMD EPYC, Intel Xeon).", "single points in r²SCAN+rVV10, then rev-vdW-DF2, then r²SCAN, then PBE0-D3(BJ), in VASP, 21 runs (6 to 126 atoms): 226 to 4,972 s each on 16 vCPUs (AMD EPYC, Intel Xeon).", "r²SCAN+rVV10 vibrations of the reacting atoms, by finite differences, in VASP, 24 runs (120 to 126 atoms): 860 to 5,365 s each on 16 vCPUs (AMD EPYC, Intel Xeon).", "r²SCAN+rVV10 single points with no spin, opposed spins and as a triplet, in VASP, 12 runs (126 atoms): 791 to 1,500 s each on 16 vCPUs (AMD EPYC, Intel Xeon).", "r²SCAN+rVV10 relaxation of the intact molecule, in VASP, with the learned potential PET-MAD choosing the steps (126 atoms): 369 s on 16 vCPUs (AMD EPYC).", "r²SCAN+rVV10 relaxation and vibrations of the free gas, in VASP (6 atoms): 964 s on 16 vCPUs (AMD EPYC)."]}